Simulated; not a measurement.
{"formula": "NbPd2", "space_group": "Immm", "property": "dilute substitutional solute", "of": {"solute": "Ca"}, "method": {"name": "r²SCAN supercell, relaxed in a fixed cell and corrected for its strain", "program": "dft", "known_error": "In pure non-magnetic metals, plain r²SCAN missed 22 measured heats of solution by 0.13 eV on average and up to 0.5, 32 changes of volume by 0.6 Å³ and up to 3.8, with transition metals' the worst, and 18 bindings with a vacancy by 0.07 eV and up to 0.2, and all three heats at saturation were 0.3 to 0.7 eV too high; no compound was checked."}, "notes": ["One atom of Ca took the place of one of Nb or Pd in a supercell of 48 atoms that repeats every 9.7 Å, and the atoms were relaxed in the fixed cell. Each of two unlike sites was calculated."], "values": {"replaces": "Nb", "heat_of_solution_from_its_element_eV": 0.41, "chemical_potential_of_the_replaced_atom_for_that_heat_from_its_element_eV": -0.39, "heat_of_solution_at_saturation_eV": 1.64, "change_of_volume_Å3_per_solute_atom": 6.7}, "structure": {"cell": {"a": 2.827, "b": 3.93, "c": 8.41}, "sites": [["Nb", "2a", 0, 0, 0], ["Pd", "4i", 0, 0, 0.3336]], "relaxed_in": "r²SCAN", "starting_structure": "a calculated one from the Materials Project"}, "ground_state": {"method": "r²SCAN", "program": "dft", "energy_above_hull_meV_per_atom": 0, "magnetic_order": "none"}, "notes_on_the_results": {"notes": ["Its heat of solution on Nb is 0.41 eV, counted from fcc Ca (space group Fm-3m). That is for the growth of the host that favours the solute most, with a chemical potential, counted from the element at 0 K, of −0.39 eV for Nb, in equilibrium with solid NbPd₃ from the Materials Project. The heat would be 1.55 eV on Pd, in the growth that favours each. So those differences needn't be site preferences. The Ca prefers the site of Nb to that of Pd by 1.32 eV where the host is grown poorest in Nb, and the site of Nb to that of Pd by 0.80 eV where it is poorest in Pd. At saturation the heat on Nb is 1.64 eV, with chemical potentials, counted from the elements at 0 K, of −0.89 eV for Ca and −0.05 eV for Nb, in equilibrium with solid CaPd₂ from the Materials Project. The higher the heat at saturation, the less dissolves.", "With the Ca on Nb, relaxing moves the nearest atoms: 10 Pd by 0.05 Å outwards on average; 2 Nb by 0.15 Å outwards. The Ca stays on the site, and as nearest neighbours has 10 Pd at 2.84 to 2.89 Å and 2 Nb at 2.98 Å. By the cell's stress and the host's bulk modulus, each atom of Ca would swell the crystal by 6.7 Å³, or 43% of a mean atom's volume. For the fixed cell's strain, 0.03 eV has been taken off its energy there. This state has no moments, and no run started with one on the solute.", "On Pd the Ca would change the volume by +10.3 Å³, and has 7 Pd at 2.75 to 2.90 Å and 5 Nb at 2.89 to 3.01 Å.", "No site between the atoms was calculated. Each cell was relaxed again after the Ca had been pushed 0.3 Å off its place, so that no symmetry could hold it. That gained no more than 0.02 eV. A lower form may still have been missed. Zero-point motion and the entropy of vibrations are left out."]}, "run_times": {"this_property": ["Choice of a supercell: 3 s on 16 vCPUs (AMD EPYC).", "r²SCAN single point (3 atoms, 3,072 k-points): 14 s on 16 vCPUs (AMD EPYC).", "r²SCAN single point, 6 runs: from 19 s (3 atoms, 3,072 k-points) to 2.9 min (48 atoms, 192 k-points) on 16 vCPUs (Intel Xeon), summing to 8.1 min.", "r²SCAN relaxation in a fixed cell, 6 runs (48 atoms, 3×3×3 k-mesh): from 29 s to 2.5 min (both of those: 5 steps) on 16 vCPUs (Intel Xeon), summing to 10 min.", "Together these used 5.0 vCPU-hours.", "Its runs, timed or not, include those on the perfect crystal, but not any shared ones behind its elements' energies and its competing phases."]}}